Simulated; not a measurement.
{"material": "amorphous Al₀.₇Ti₀.₃O₁.₆₅ on GaN", "family": "amorphous insulators on GaN and silicon carbide", "design": {"channel": "GaN", "host": "Al", "guest": "Ti", "share": 0.3, "nitrogen": 0}, "what": "one cell of amorphous Al₀.₇Ti₀.₃O₁.₆₅", "formula": "Al30Ti13O71", "method": "Quenched from the melt with the learned potential PET-MAD, which also gave the vibrations, and relaxed with its cell in r²SCAN (our DFT code). The gap with vibrations is from one snapshot, so its difference from the gap at rest is noisy. A gap is at Γ. It passes over one filled level for every 20 anions, and up to as many empty ones that are spread over fewer than ten atoms. The optical permittivity is from r²SCAN in VASP.", "check_against_measurements": {"summary": "Barriers for holes were compared with 18 photoemission values from three groups, mostly of simple oxides on GaN. A change of insulator within one group's values was 0.63 eV off, against 1.03 eV for predicting no change, but among the metal oxides alone it was hardly better than predicting no change. Barriers for electrons failed the same check (1.6 eV off, no better than no change), and oxynitrides, the interface's own dipole and the other properties are unchecked.", "properties": {"barrier for holes": {"bar": "missed, with an error in a change of 0.63 eV, where 0.5 was allowed and predicting no change gives 1.03", "least_change_taken_as_resolved": "0.65 eV"}}, "failed": {"barrier for electrons": "an error in a change of 1.63 eV, against a bar of 0.50 and 1.60 for predicting no change"}}, "known_limit": "Against 12 measured cases on GaN and SiC, ten of this method's conduction edges were within about 0.8 eV, as often high as low. MgO's was about 3 eV too low, and that of an oxide of Al and Ti 1.5 eV too high. So a change in the barrier for electrons between insulators was no better than predicting none.", "caveats": ["By our own rule, a cell is partly crystallised if its cations' strongest Bragg peak is over half a perfect crystal's. Glassy ones have 0.15 to 0.4 of it, and some lie between.", "The hybrid's gaps of these glasses can miss those of real films by about 2 eV either way. Silica's is 9.9 eV against a measured 8.9 (Afanas'ev and Stesmans, 2000), and MgO's barriers on GaN are 2.3 eV for holes and 0.1 for electrons, against a measured 1.2 and 2.8 (Supardan and colleagues, 2019)."], "quench_ps": 14.1, "partly_crystallised": false, "density_g_cm3": 3.136, "optical_permittivity_zz": 3.338, "gap_ev": {"r2scan": 3.48, "hse06": 4.801, "dielectric_dependent_pbe0": 6.091, "dielectric_dependent_pbe0_with_vibrations": 6.02}, "cations": {"Al": {"anions_around": 4.567, "median_bond_angstrom": 1.807}, "Ti": {"anions_around": 5.385, "median_bond_angstrom": 1.944}}, "largest_force_left_ev_angstrom": 0.042, "structure_from_learned_potential": {"lattice_angstrom": [[11.114, 0.0, 0.0], [0.0, 11.114, 0.0], [0.0, 0.0, 11.114]], "sites_fractional": [["Al", 0.8162, 0.5365, 0.2026], ["O", 0.1042, 0.3097, 0.6554], ["O", 0.9429, 0.4538, 0.1574], ["O", 0.3891, 0.2942, 0.9876], ["O", 0.0484, 0.593, 0.3582], ["O", 0.6782, 0.8731, 0.6086], ["Al", 0.2086, 0.6267, 0.3083], ["Al", 0.9164, 0.6219, 0.4471], ["O", 0.9835, 0.2112, 0.8201], ["Ti", 0.0481, 0.4356, 0.2897], ["O", 0.0281, 0.4636, 0.7915], ["O", 0.6063, 0.3486, 0.9855], ["Ti", 0.3519, 0.8244, 0.4756], ["Ti", 0.8588, 0.8209, 0.5995], ["O", 0.5186, 0.7997, 0.453], ["O", 0.5196, 0.4638, 0.785], ["O", 0.6495, 0.1198, 0.5908], ["Ti", 0.5819, 0.9708, 0.5144], ["O", 0.7304, 0.2732, 0.777], ["O", 0.3981, 0.1684, 0.4058], ["Al", 0.5668, 0.7196, 0.9575], ["Al", 0.106, 0.3176, 0.8294], ["O", 0.9055, 0.5307, 0.5867], ["O", 0.7356, 0.0066, 0.1239], ["Al", 0.0274, 0.1295, 0.2929], ["Al", 0.5796, 0.4634, 0.0874], ["O", 0.514, 0.3781, 0.3476], ["O", 0.867, 0.3621, 0.9605], ["O", 0.0992, 0.0001, 0.7646], ["O", 0.1653, 0.7507, 0.2132], ["O", 0.7251, 0.247, 0.3655], ["O", 0.689, 0.4447, 0.1978], ["O", 0.419, 0.975, 0.541], ["O", 0.1139, 0.1334, 0.4266], ["Al", 0.1821, 0.9055, 0.2275], ["Al", 0.758, 0.5001, 0.628], ["O", 0.6471, 0.611, 0.6031], ["O", 0.0408, 0.3782, 0.4543], ["O", 0.8255, 0.7852, 0.7577], ["Al", 0.2379, 0.0892, 0.7701], ["Al", 0.6368, 0.6901, 0.4617], ["O", 0.6919, 0.8259, 0.9611], ["Ti", 0.2872, 0.0798, 0.4681], ["O", 0.2694, 0.9329, 0.367], ["O", 0.1404, 0.722, 0.7737], ["O", 0.6207, 0.5865, 0.0041], ["Al", 0.5325, 0.2044, 0.0147], ["Al", 0.4458, 0.526, 0.3009], ["O", 0.3172, 0.4997, 0.4001], ["O", 0.3654, 0.6622, 0.2452], ["Al", 0.8366, 0.2054, 0.9047], ["Al", 0.6718, 0.4206, 0.3652], ["Al", 0.7509, 0.2315, 0.5246], ["Ti", 0.3144, 0.4973, 0.5607], ["O", 0.3036, 0.9577, 0.8473], ["Al", 0.6502, 0.9889, 0.9855], ["O", 0.4017, 0.6225, 0.6152], ["O", 0.5604, 0.7264, 0.7976], ["Al", 0.194, 0.8703, 0.7656], ["Al", 0.6746, 0.8389, 0.7707], ["Al", 0.148, 0.7117, 0.5883], ["O", 0.2237, 0.6543, 0.9991], ["Al", 0.8964, 0.4917, 0.8762], ["O", 0.7634, 0.502, 0.7891], ["O", 0.0413, 0.2702, 0.2268], ["O", 0.2824, 0.9067, 0.1059], ["O", 0.5627, 0.1926, 0.1816], ["O", 0.8209, 0.0585, 0.8019], ["O", 0.6799, 0.1441, 0.9488], ["O", 0.793, 0.7317, 0.4579], ["O", 0.1609, 0.5517, 0.6047], ["O", 0.259, 0.4686, 0.8421], ["O", 0.4947, 0.0378, 0.0156], ["O", 0.2424, 0.2304, 0.8283], ["O", 0.2453, 0.8402, 0.6185], ["O", 0.3586, 0.3634, 0.64], ["Al", 0.0501, 0.239, 0.5261], ["O", 0.6033, 0.9735, 0.817], ["Ti", 0.6298, 0.1344, 0.766], ["Ti", 0.1421, 0.5937, 0.8819], ["Ti", 0.8568, 0.7522, 0.0036], ["O", 0.3106, 0.2592, 0.2052], ["O", 0.8739, 0.0868, 0.2758], ["O", 0.5877, 0.5791, 0.3642], ["Ti", 0.3718, 0.3481, 0.8046], ["O", 0.1866, 0.4818, 0.2138], ["O", 0.8233, 0.6813, 0.1414], ["O", 0.9307, 0.8858, 0.036], ["O", 0.9021, 0.1949, 0.5736], ["O", 0.0651, 0.0061, 0.2027], ["O", 0.8256, 0.5155, 0.3604], ["O", 0.7053, 0.384, 0.5372], ["Al", 0.3808, 0.9355, 0.9883], ["Al", 0.9792, 0.3113, 0.0768], ["O", 0.2356, 0.7096, 0.4485], ["O", 0.6354, 0.0093, 0.367], ["Ti", 0.9478, 0.0799, 0.7138], ["O", 0.4348, 0.7832, 0.011], ["Al", 0.4507, 0.2512, 0.2839], ["O", 0.4312, 0.4646, 0.1454], ["Al", 0.3049, 0.7372, 0.1146], ["Al", 0.5267, 0.6025, 0.7069], ["Ti", 0.2843, 0.3667, 0.0964], ["Al", 0.652, 0.3977, 0.8447], ["O", 0.1201, 0.3467, 0.999], ["O", 0.9168, 0.1598, 0.0437], ["O", 0.9984, 0.7364, 0.5474], ["O", 0.2573, 0.1146, 0.6189], ["Al", 0.905, 0.0192, 0.1238], ["O", 0.4932, 0.2097, 0.7995], ["O", 0.959, 0.6256, 0.937], ["Ti", 0.7024, 0.1119, 0.2609], ["Al", 0.0398, 0.4511, 0.6173], ["O", 0.9232, 0.9639, 0.5917]]}, "structure_after_r2scan": {"lattice_angstrom": [[10.946, 0.164, -0.28], [0.164, 11.168, 0.225], [-0.28, 0.225, 11.137]], "sites_fractional": [["Al", 0.8091, 0.536, 0.1949], ["O", 0.0958, 0.3029, 0.663], ["O", 0.9363, 0.4523, 0.1529], ["O", 0.3843, 0.2836, 0.9998], ["O", 0.0431, 0.5954, 0.3525], ["O", 0.6725, 0.8786, 0.6092], ["Al", 0.2033, 0.6286, 0.3061], ["Al", 0.9105, 0.624, 0.4416], ["O", 0.9772, 0.2078, 0.8267], ["Ti", 0.0468, 0.438, 0.2896], ["O", 0.0324, 0.4611, 0.7947], ["O", 0.5978, 0.3454, 0.984], ["Ti", 0.3547, 0.8134, 0.484], ["Ti", 0.8508, 0.8168, 0.6026], ["O", 0.5135, 0.8006, 0.4394], ["O", 0.5215, 0.4693, 0.7812], ["O", 0.6456, 0.1251, 0.5901], ["Ti", 0.578, 0.9834, 0.5113], ["O", 0.7225, 0.2779, 0.779], ["O", 0.4322, 0.1342, 0.4092], ["Al", 0.5689, 0.7181, 0.955], ["Al", 0.0991, 0.3087, 0.8362], ["O", 0.9035, 0.5274, 0.5818], ["O", 0.7415, 0.0013, 0.1273], ["Al", 0.0356, 0.1272, 0.2972], ["Al", 0.5696, 0.4587, 0.0818], ["O", 0.5132, 0.369, 0.346], ["O", 0.86, 0.364, 0.9572], ["O", 0.1088, 0.0178, 0.7505], ["O", 0.1619, 0.757, 0.2094], ["O", 0.7276, 0.2421, 0.3629], ["O", 0.6833, 0.443, 0.1955], ["O", 0.42, 0.956, 0.5584], ["O", 0.1217, 0.1308, 0.4356], ["Al", 0.1909, 0.9069, 0.2279], ["Al", 0.7567, 0.4958, 0.6238], ["O", 0.6434, 0.6103, 0.5971], ["O", 0.0502, 0.3809, 0.4569], ["O", 0.8238, 0.7826, 0.7644], ["Al", 0.2526, 0.0992, 0.7669], ["Al", 0.6289, 0.6866, 0.4507], ["O", 0.6924, 0.8253, 0.9598], ["Ti", 0.3012, 0.0721, 0.4754], ["O", 0.274, 0.93, 0.3704], ["O", 0.1385, 0.7329, 0.7702], ["O", 0.619, 0.5766, 0.9936], ["Al", 0.5325, 0.1993, 0.0171], ["Al", 0.4397, 0.5164, 0.297], ["O", 0.3154, 0.4968, 0.3995], ["O", 0.361, 0.6562, 0.2451], ["Al", 0.8341, 0.2033, 0.905], ["Al", 0.6717, 0.4196, 0.3611], ["Al", 0.7486, 0.2292, 0.5214], ["Ti", 0.3105, 0.5193, 0.5557], ["O", 0.3093, 0.9582, 0.8446], ["Al", 0.6533, 0.9867, 0.9865], ["O", 0.4014, 0.6455, 0.6095], ["O", 0.5604, 0.7315, 0.7946], ["Al", 0.1956, 0.8794, 0.7573], ["Al", 0.6719, 0.8449, 0.7717], ["Al", 0.1416, 0.7185, 0.5877], ["O", 0.2209, 0.6632, 0.9984], ["Al", 0.9014, 0.4934, 0.8753], ["O", 0.7653, 0.5048, 0.7838], ["O", 0.0397, 0.2706, 0.2339], ["O", 0.288, 0.9069, 0.107], ["O", 0.5655, 0.1857, 0.1829], ["O", 0.8191, 0.0598, 0.8039], ["O", 0.6788, 0.1422, 0.9482], ["O", 0.7825, 0.7324, 0.4533], ["O", 0.1571, 0.5578, 0.6129], ["O", 0.2673, 0.477, 0.8588], ["O", 0.4979, 0.0339, 0.0168], ["O", 0.2449, 0.2356, 0.8305], ["O", 0.2323, 0.8488, 0.6101], ["O", 0.3458, 0.3848, 0.6456], ["Al", 0.0551, 0.2389, 0.5276], ["O", 0.6014, 0.9796, 0.8147], ["Ti", 0.6236, 0.1411, 0.7656], ["Ti", 0.143, 0.601, 0.8802], ["Ti", 0.8652, 0.7554, 0.9958], ["O", 0.3107, 0.2569, 0.2197], ["O", 0.8831, 0.0797, 0.282], ["O", 0.5824, 0.5718, 0.3607], ["Ti", 0.3721, 0.3585, 0.8086], ["O", 0.1801, 0.4831, 0.2123], ["O", 0.8228, 0.679, 0.1277], ["O", 0.9345, 0.8875, 0.0361], ["O", 0.9043, 0.191, 0.5705], ["O", 0.0736, 0.0124, 0.2016], ["O", 0.824, 0.5169, 0.3535], ["O", 0.7074, 0.3825, 0.5309], ["Al", 0.3844, 0.9331, 0.9905], ["Al", 0.9748, 0.3095, 0.0814], ["O", 0.2307, 0.7031, 0.4516], ["O", 0.6507, 0.0017, 0.3706], ["Ti", 0.9435, 0.0831, 0.7139], ["O", 0.438, 0.7793, 0.0131], ["Al", 0.4594, 0.2376, 0.29], ["O", 0.423, 0.464, 0.1398], ["Al", 0.3036, 0.7385, 0.1143], ["Al", 0.5307, 0.6103, 0.7045], ["Ti", 0.2811, 0.3592, 0.0983], ["Al", 0.6591, 0.4055, 0.8535], ["O", 0.1163, 0.3368, 0.0042], ["O", 0.9137, 0.1608, 0.0501], ["O", 0.9889, 0.7365, 0.5412], ["O", 0.2853, 0.1282, 0.6188], ["Al", 0.9105, 0.0163, 0.128], ["O", 0.4835, 0.2124, 0.8], ["O", 0.9663, 0.6243, 0.9338], ["Ti", 0.7116, 0.1049, 0.2637], ["Al", 0.0435, 0.4499, 0.6194], ["O", 0.916, 0.9568, 0.6054]]}, "run_times": ["r²SCAN and HSE06 on the channel's crystal in our DFT code (4 atoms): 11 s on 16 vCPUs (Intel Xeon).", "melt, quench and vibrations of the glass with PET-MAD, 6 runs (114 atoms): 2,612 to 3,048 s each on 4 vCPUs (AMD EPYC).", "r²SCAN relaxation of the glass in our DFT code, 6 runs (114 atoms): 104 to 600 s each on 16 vCPUs (AMD EPYC, Intel Xeon).", "levels of the glass in our DFT code, once with HSE06 and twice with dielectric-dependent PBE0, 6 runs (114 atoms): 201 to 953 s each on 16 vCPUs (AMD EPYC).", "melt and quench of the insulator on the channel with PET-MAD, 10 runs (299 atoms): 693 to 1,829 s each on 16 vCPUs (AMD EPYC, Intel Xeon).", "r²SCAN relaxation of the stack in our DFT code, 10 runs (389 atoms): 298 to 948 s each on 16 vCPUs (AMD EPYC, Intel Xeon)."]}